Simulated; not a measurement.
{"formula": "BaYFe2O5", "space_group": "P4/mmm", "property": "effective masses", "method": {"name": "r²SCAN+U without spin–orbit coupling or phonons, as the bare bands' conductivity masses, averaged over each edge's carriers at 300 K", "program": "The DFT code and BoltzTraP2 26.3.1", "known_error": "We have no test on magnets or on bands as narrow as its electrons', whose masses depend strongly on the functional and the U, and whose real carriers often hop as small polarons."}, "notes": ["A carrier's mass is the harmonic mean over directions.", "The distance to the next band is the least at one k-point, among the states within 0.1 eV of the edge.", "The moments are held in their order, which a real crystal may have lost at 300 K. Another order, even of nearly the same energy, can halve or double a heavy mass.", "These masses can depend strongly on the U, and with the same U two codes differed by a quarter in one of our tests. Real carriers in such a crystal may hop as small polarons, which are left out.", "The remaining notes are on the crystal's structure and ground state.", "A measured crystal that otherwise matches it is reported with a distortion to a lower symmetry, which the calculated one lacks.", "In our tests on oxides, the gap in r²SCAN with a U missed measured ones by 0.5 eV on average, and was about as often too wide as too narrow.", "r²SCAN+U can choose the wrong magnetic order, or give one to a crystal that really has none."], "caution": "The crystal's structure or ground state is in some doubt; see the notes after the results.", "structure": {"cell": {"a": 3.931, "c": 7.462}, "sites": [["Ba", "1a", 0, 0, 0], ["Y", "1b", 0, 0, 0.5], ["Fe", "2h", 0.5, 0.5, 0.2726], ["O", "1c", 0.5, 0.5, 0], ["O", "4i", 0, 0.5, 0.3119]], "relaxed_in": "r²SCAN+U (U = 2.5 eV on Fe)", "starting_structure": "a calculated one from the Materials Project"}, "values": {"electron_mass_mₑ": 7.6, "electron_masses_by_direction_mₑ": {"in the ab plane": 9.1, "along c": 5.7}, "electron_density_of_states_mass_mₑ": 8.8, "effective_density_of_conduction_states_at_300_K_per_cm3": 6.6e+20, "distance_to_the_next_conduction_band_of_its_spin_eV": 0.47, "hole_mass_mₑ": 1.6, "hole_masses_by_direction_mₑ": {"in the ab plane": 4.9, "along c": 0.7}, "hole_density_of_states_mass_mₑ": 6.4, "effective_density_of_valence_states_at_300_K_per_cm3": 4.1e+20, "distance_to_the_next_valence_band_of_its_spin_eV": 1.48}, "ground_state": {"method": "r²SCAN+U", "program": "dft", "energy_above_hull_meV_per_atom": 36, "magnetic_order": "antiferromagnetic"}, "notes_on_the_results": {"notes": ["The magnetic cell is twice as large as the crystal's primitive cell. That folds the bands, so the next band can be the same one, brought from another wavevector.", "The remaining notes are on the crystal's structure and ground state.", "Another structure of this formula, one from the Materials Project in space group Pmma, lies 17 meV per atom below the crystal.", "The lowest calculated mixture of competing phases rests on the fitted energy of Fe, with which that metal's compounds are usually off by 0.1 eV for each of its atoms, and seldom by over 0.3. Alloys and other metal-rich compounds of Fe are left out in r²SCAN+U, and one of them might lower the mixture."]}, "run_times": {"this_property": ["r²SCAN+U single point with band energies, 6 runs (18 atoms, 200 k-points, spin-polarised): from 11 s (bands at 2 k-points) to 52 s (bands at 320 k-points) on 16 vCPUs (AMD EPYC), summing to 3.4 min.", "BoltzTraP2, band interpolation and Boltzmann transport (18 atoms, 4 bands, 437 irreducible k-points): 4 s on 4 vCPUs (Intel Xeon).", "Together these used 54 vCPU-minutes."]}}